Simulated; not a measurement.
{"formula": "CaAu2Zn2Ga2", "space_group": "R-3m", "property": "relaxed structure and formation energy", "method": {"name": "r²SCAN", "program": "our DFT code", "known_error": "On alloys and other crystals with few anions or none in our tests, it missed measured formation enthalpies by 0.05 eV per atom and volumes by 1.5% on average. Its competing phases and elements may have used any of our builds. Put on one zero, their energies agreed within 0.13 meV per atom in nine of ten, but about one magnetic run in fifty ended in another state."}, "notes": ["A learned potential took the relaxation's first steps, and DFT finished it. No distortion of lower symmetry was looked for, except any that an order of spins or orbitals brings, so the crystal may be unstable against one.", "The values with spin–orbit coupling rest on a further run, with no atom moved. All the others leave it out. In our tests on six compounds, our DFT code and VASP differed by 0.01 eV per atom on average in the coupling's effect on the formation energy.", "The hull is built from a list of measured and predicted phases of these elements, in the same method. Most of those were relaxed by a learned potential and then loosely by DFT, which in a few left the potential's cell as it was.", "In our tests the cohesive energies of 22 transition metals missed by 0.4 eV per atom on average, and a compound carries its elements' errors in proportion.", "The states at the Fermi level are averaged over about 0.1 eV.", "The formation energy is relative to fcc Ca, fcc Au, hcp Zn and α-Ga.", "Our list of phases has no other structure of this formula, so none was compared."], "values": {"formation_energy_eV_per_atom": -0.409, "energy_above_hull_meV_per_atom": 53, "cohesive_energy_eV_per_atom": 2.92, "band_gap_eV": 0.0, "states_at_fermi_level_per_eV_per_atom": 0.31, "unenhanced_sommerfeld_coefficient_mJ_per_K2_per_mol_of_atoms": 0.73, "density_g_per_cm3": 8.69, "volume_Å3_per_atom": 19.23, "magnetic_order": "none", "formation_energy_with_spin_orbit_eV_per_atom": -0.432, "band_gap_with_spin_orbit_eV": 0.0, "states_at_fermi_level_with_spin_orbit_per_eV_per_atom": 0.31, "dimensions_of_bonding": 3, "is_polar": false, "nearest_neighbours_Å": {"Au–Ga": 2.53, "Au–Zn": 2.64, "Ca–Ga": 3.17}, "neighbours": {"Ca": "6 Ga at 3.17 Å, 2 Zn at 3.33 Å and 6 Au at 3.34 Å", "Au": "3 Ga at 2.53 Å, 4 Zn (1 at 2.64 and 3 at 2.76 Å) and 3 Ca at 3.34 Å", "Zn": "4 Au (1 at 2.64 and 3 at 2.76 Å), 3 Ga at 2.88 Å, 3 Zn at 2.94 Å and 1 Ca at 3.33 Å", "Ga": "3 Au at 2.53 Å, 3 Zn at 2.88 Å and 3 Ca at 3.17 Å"}, "lowest_mixture_of_other_formulas": [{"formula": "Ca2Au3Ga5", "space_group": "Ibam", "share_of_atoms": 0.476, "formation_energy_eV_per_atom": -0.584, "structure_is_from": "Alexandria"}, {"formula": "CaAu4Zn9", "space_group": "I4/mcm", "share_of_atoms": 0.444, "formation_energy_eV_per_atom": -0.314, "structure_is_by_analogy": true}, {"formula": "CaAuGa3", "space_group": "Cmcm", "share_of_atoms": 0.079, "formation_energy_eV_per_atom": -0.56, "structure_is_by_analogy": true}], "energy_above_that_mixture_meV_per_atom": 53}, "structure": {"cell": {"a": 4.362, "c": 24.504}, "sites": [["Ca", "3a", 0, 0, 0], ["Au", "6c", 0, 0, 0.2436], ["Zn", "6c", 0, 0, 0.1359], ["Ga", "6c", 0, 0, 0.4121]], "relaxed_in": "r²SCAN", "before_relaxation": {"source": "a calculated one from the Alexandria database", "space_group": "R-3m", "cell": {"a": 4.461, "c": 23.932}, "sites": [["Ca", "3a", 0, 0, 0], ["Au", "6c", 0, 0, 0.2464], ["Zn", "6c", 0, 0, 0.1347], ["Ga", "6c", 0, 0, 0.4097]]}}, "notes_on_the_results": {"notes": ["No lower state came from starting with parallel spins."]}, "run_times": {"relaxation_and_ground_state": ["The learned potential PET-MAD, first guess at the structure, which DFT may not use (7 atoms): 9 s on 4 vCPUs (AMD EPYC).", "Our DFT code, r²SCAN single point, 5 runs (7 atoms): from 5 s (81 k-points, spin-polarised) to 12 s (722 k-points) on 4 vCPUs (AMD EPYC), summing to 47 s.", "Our DFT code, r²SCAN relaxation (7 atoms, 338 k-points, 6 steps): 16 s on 4 vCPUs (AMD EPYC).", "Our DFT code, r²SCAN relaxation (7 atoms, 722 k-points, 5 steps): 10 s on 16 vCPUs (AMD EPYC).", "Our DFT code, r²SCAN single point with band energies (7 atoms, 392 k-points, bands at 180 k-points): 22 s on 4 vCPUs (AMD EPYC).", "Our DFT code, r²SCAN single point with density of states (7 atoms, 196 k-points, 1,568-point k-mesh for the density of states): 17 s on 4 vCPUs (AMD EPYC).", "Our DFT code, r²SCAN+SOC single point with density of states (7 atoms, 196 k-points, 1,568-point k-mesh for the density of states): 24 s on 16 vCPUs (AMD EPYC).", "Together these used 16 vCPU-minutes."]}}